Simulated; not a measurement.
{"formula": "TlCl3", "space_group": "C2/m", "property": "relaxed structure and formation energy", "method": {"name": "r²SCAN+rVV10", "program": "our DFT code", "known_error": "On layered crystals in our tests, it missed measured formation enthalpies by 0.08 eV per atom and volumes by 1.9% on average. Its competing phases and elements may have used any of our builds. Put on one zero, their energies agreed within 0.13 meV per atom in nine of ten, but about one magnetic run in fifty ended in another state."}, "notes": ["A learned potential took the relaxation's first steps, and DFT finished it. No distortion of lower symmetry was looked for, except any that an order of spins or orbitals brings, so the crystal may be unstable against one.", "The values with spin–orbit coupling rest on a further run, with no atom moved. All the others leave it out. In our tests on six compounds, our DFT code and VASP differed by 0.01 eV per atom on average in the coupling's effect on the formation energy.", "The hull is built from a list of measured and predicted phases of these elements, in the same method. Most of those were relaxed by a learned potential and then loosely by DFT, which in a few left the potential's cell as it was.", "Without spin–orbit coupling, which lowers free atoms of Tl, Pb, Bi and Po, the cohesive energy is too high.", "A label such as Cl1 counts that element's sites, in the structure's order.", "The formation energy is relative to hcp Tl and Cl₂ molecules.", "The relaxed crystal is itself among the listed phases, one from the Materials Project.", "The gap of a halide in r²SCAN+rVV10 is typically 25 to 35% too narrow, by our tests."], "values": {"formation_energy_eV_per_atom": -0.939, "energy_above_hull_meV_per_atom": 0, "cohesive_energy_eV_per_atom": 2.51, "band_gap_eV": 2.54, "gap_is_direct": false, "least_direct_gap_eV": 2.58, "density_g_per_cm3": 4.66, "volume_Å3_per_atom": 27.66, "magnetic_order": "none", "formation_energy_with_spin_orbit_eV_per_atom": -0.917, "band_gap_with_spin_orbit_eV": 2.54, "least_direct_gap_with_spin_orbit_eV": 2.59, "dimensions_of_bonding": 2, "is_polar": false, "nearest_neighbours_Å": {"Tl–Cl": 2.61}, "neighbours": {"Tl": "6 Cl at 2.61 Å [TlCl₆ octahedron]", "Cl1": "2 Tl at 2.61 Å (93° apart)", "Cl2": "2 Tl at 2.61 Å (93° apart)"}, "shortest_distances_of_other_pairs_Å": {"Tl–Tl": 3.79}, "lowest_mixture_of_other_formulas": [{"formula": "Tl3Cl7", "space_group": "Pna2_1", "share_of_atoms": 0.833, "formation_energy_eV_per_atom": -0.971, "structure_is_by_analogy": true}, {"formula": "Cl2", "space_group": "Cmce", "share_of_atoms": 0.167, "formation_energy_eV_per_atom": -0.207, "structure_is_from": "the Materials Project"}], "energy_above_that_mixture_meV_per_atom": -95}, "measured": ["Measured: cohesive energy 2.23 eV per atom (heats of formation).", "Measured: density 4.7 g/cm³ (298 K).", "Measured: formation enthalpy -0.816 eV/atom (YCl3 type).", "Measured: formation enthalpy -315 kJ/mol (monoclinic, 298 K).", "Measured: formation enthalpy -315 kJ/mol (YCl3 type)."], "structure": {"cell": {"a": 6.576, "b": 11.373, "c": 6.296, "beta": 109.95}, "sites": [["Tl", "4g", 0, 0.1664, 0], ["Cl", "4i", 0.2326, 0, 0.2535], ["Cl", "8j", 0.2457, 0.1731, 0.7511]], "relaxed_in": "r²SCAN+rVV10", "before_relaxation": {"source": "a calculated one from the Materials Project", "space_group": "C2/m", "cell": {"a": 6.646, "b": 11.505, "c": 6.494, "beta": 109.37}, "sites": [["Tl", "4g", 0, 0.1665, 0], ["Cl", "4i", 0.2248, 0, 0.2446], ["Cl", "8j", 0.2455, 0.1761, 0.7579]]}}, "notes_on_the_results": {"notes": ["Through its 6 Cl, Tl shares edges with 3 Tl.", "The strongest bonds, judged by their lengths, form layers, and the shortest contact between those is Cl–Cl at 3.63 Å.", "Learned potentials relaxed some other structures of this formula and put them higher, and DFT didn't calculate them. The nearest are in space groups P-1, P6_3/mmc and Pnma, and are estimated to lie about 65, 125 and 250 meV per atom higher.", "No moments survive from a start with parallel spins.", "The band gap is indirect, from a point near k = (0.42, 1, −0.33) to Γ. The least direct gap lies at Γ. Here k is in the reciprocal axes of the conventional cell."]}, "run_times": {"relaxation_and_ground_state": ["Our DFT code, r²SCAN+rVV10 single point, 2 runs (8 atoms): 4 s (30 k-points) and 8 s (36 k-points, spin-polarised) on 4 vCPUs (AMD EPYC).", "Our DFT code, r²SCAN+rVV10 relaxation (8 atoms, 36 k-points, 7 steps): 8 s on 4 vCPUs (AMD EPYC).", "Our DFT code, r²SCAN+rVV10 relaxation (8 atoms, 192 k-points, 5 steps): 12 s on 16 vCPUs (AMD EPYC).", "Our DFT code, r²SCAN+rVV10 single point with band energies (8 atoms, 36 k-points, bands at 119 k-points): 7 s on 16 vCPUs (AMD EPYC).", "Our DFT code, r²SCAN+rVV10 single point with band energies, 2 runs (8 atoms, 36 k-points): 7 s (bands at 55 k-points) and 7 s (bands at 34 k-points) on 4 vCPUs (AMD EPYC).", "Our DFT code, r²SCAN+rVV10+SOC single point with band energies (8 atoms, 30 k-points, bands at 12 k-points): 6 s on 16 vCPUs (AMD EPYC).", "Together these used 8.9 vCPU-minutes."]}}